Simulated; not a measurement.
{"formula": "LiTlCdTe2", "space_group": "C2/m", "property": "refractive index and optical absorption", "method": {"name": "r²SCAN+rVV10 by independent particles, moved to HSE06's gap, without excitons, local fields, phonons or spin–orbit coupling", "program": "dft", "known_error": "In our tests on 54 crystals with direct gaps over 1.2 eV, it missed the refractive index measured below the gap by 3% on average, while Abbe numbers were about a quarter too high, and absorption near the edge was often only half the measured."}, "notes": ["If p, d or f levels of Tl and Te form a band edge, spin–orbit coupling mixes them, which can brighten a weak or forbidden transition, though not one that parity forbids, and can shrink the spread between polarisations.", "The onsets share the error of HSE06's gap. In our tests on 56 compounds of Tl, Pb or Bi, HSE06 without spin–orbit coupling missed the measured gap by 0.5 eV on average, and was usually too wide.", "Coordinates of k are in the reciprocal axes of the conventional cell.", "The remaining notes are on the crystal's structure and ground state.", "The gap in r²SCAN+rVV10 is typically 20 to 30% too narrow, by our tests.", "With spin–orbit coupling a gap in r²SCAN+rVV10 is usually too narrow, so it needn't be nearer the real one than the gap without."], "caution": "Some of these results are doubtful; see the notes after them.", "values": {"refractive_index_at_long_wavelengths": 2.87, "electronic_permittivity": 8.23, "refractive_index_at_589_nm": 3.43, "refractive_index_at_589_nm_by_polarisation": {"at 8° from a": 3.13, "along b": 3.49, "nearly perpendicular to the ab plane": 3.65}, "birefringence_at_long_wavelengths": 0.235, "birefringence_at_589_nm": 0.514, "abbe_number": null, "onset_of_direct_absorption_at_1_per_μm_eV": 2.14, "onset_above_band_gap_eV": 0.14, "onset_of_direct_absorption_at_10_per_μm_eV": 2.52, "direct_absorption_at_589_nm_per_μm": 0.23, "efficiency_of_an_ideal_solar_cell_0.5_μm_thick_by_direct_absorption_percent": 17.8}, "structure": {"cell": {"a": 14.473, "b": 4.689, "c": 11.364, "beta": 127.36}, "sites": [["Li", "4i", 0.1362, 0, 0.4262], ["Tl", "4i", 0.3246, 0, 0.8663], ["Cd", "4i", 0.4485, 0, 0.3009], ["Te", "4i", 0.0801, 0, 0.858], ["Te", "4i", 0.3206, 0, 0.4149]], "relaxed_in": "r²SCAN+rVV10", "starting_structure": "a calculated one from the Alexandria database"}, "ground_state": {"method": "r²SCAN+rVV10", "program": "dft", "energy_above_hull_meV_per_atom": 26, "magnetic_order": "none"}, "notes_on_the_results": {"notes": ["Every transition is moved up by 0.28 eV, which makes the least direct gap 2.07 eV, as in HSE06. The band gap in HSE06 is 2.00 eV, and without phonons nothing is absorbed between the two.", "The transition across r²SCAN+rVV10's least direct gap, at a point near k = (0.77, 0, 0.09), is weak: its Kane energy 2|p|²/m is 0.03 eV, as a mean over polarisations. The first transition at that point whose mean Kane energy is 1 eV or more lies 0.40 eV higher.", "Some polarisation reaches 1 per μm at 2.12 eV, and at 2.42 eV all of them do, a spread of 0.30 eV. The first polarisation lies perpendicular to the ab plane and the last at 14° from a, 74° apart.", "Up to 9 eV, the mean ε₂, smoothed by 0.1 eV, has a peak of 15 at 4.0 eV.", "Light of 589 nm lies above the direct gap, so the index there is the real part of a complex one, which we haven't tested and which can change fast with the wavelength. The mean index rises by 0.6144 from 656 to 486 nm, for an Abbe number of 4.0, which doesn't count, since the crystal absorbs at or near those wavelengths.", "Sunlight (AM1.5G) offers 14.6 mA/cm² above the band gap of 2.00 eV, of which a film 500 nm thick on a mirror, with no reflection at its front, absorbs 11.4 by direct transitions. With only the radiative loss of a perfect absorber with that gap, a film's efficiency would be 17.8%.", "Spin–orbit coupling, which is left out, narrows the least direct gap by 0.21 eV, and may move the onsets by as much. The absorption at 589 nm could then be much stronger."]}, "run_times": {"this_property": ["HSE06 single point with band energies (10 atoms, 30 k-points, bands at 9 k-points): 13 s on 16 vCPUs (AMD EPYC).", "r²SCAN+rVV10 single point with independent-particle optics (10 atoms, 60 k-points, 122 bands, k·p interpolation between the k-points): 33 s on 4 vCPUs (AMD EPYC).", "r²SCAN+rVV10 single point with independent-particle optics (10 atoms, 60 k-points, 1 k-point for the optics, 20 empty bands): 17 s on 4 vCPUs (AMD EPYC).", "Together these used 6.8 vCPU-minutes."]}}